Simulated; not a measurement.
{"formula": "CdSc2S4", "space_group": "Fd-3m", "property": "effective masses", "method": {"name": "r²SCAN without spin–orbit coupling or phonons, as the bare bands' conductivity masses, averaged over each edge's carriers at 300 K", "program": "The DFT code and BoltzTraP2 26.3.1", "known_error": "In our tests against HSE06 with spin–orbit coupling, r²SCAN's mean masses were 8% off for the electrons of 12 semiconductors and 13% off for the holes of nine, which were mostly too light."}, "notes": ["The distance to the next band is the least at one k-point, among the states within 0.1 eV of the edge.", "Spin–orbit coupling splits a degenerate valence top, and in our tests on nine cubic crystals made the holes' density-of-states mass 1.8 times lighter.", "The remaining notes are on the crystal's structure and ground state.", "The gap in r²SCAN is typically 20 to 30% too narrow, by our tests."], "structure": {"origin_choice": 2, "cell": {"a": 10.774}, "sites": [["Cd", "8a", 0.125, 0.125, 0.125], ["Sc", "16d", 0.5, 0.5, 0.5], ["S", "32e", 0.2603, 0.2603, 0.2603]], "relaxed_in": "r²SCAN", "starting_structure": "a calculated one from the Materials Project"}, "values": {"electron_mass_mₑ": 0.33, "electron_density_of_states_mass_mₑ": 0.31, "effective_density_of_conduction_states_at_300_K_per_cm3": 4.4e+18, "conduction_bottom_at": "Γ", "distance_to_the_next_conduction_band_eV": 0.63, "hole_mass_mₑ": 0.89, "hole_density_of_states_mass_mₑ": 2.3, "effective_density_of_valence_states_at_300_K_per_cm3": 8.7e+19, "valence_top_at": "Γ", "distance_to_the_next_valence_band_eV": 0.0}, "ground_state": {"method": "r²SCAN", "program": "dft", "energy_above_hull_meV_per_atom": 0, "magnetic_order": "none"}, "notes_on_the_results": {"notes": ["Three bands meet at the valence top."]}, "run_times": {"this_property": ["r²SCAN single point with band energies (14 atoms, 3×3×3 k-mesh, bands at 16 k-points): 8 s on 4 vCPUs (AMD EPYC).", "r²SCAN single point with band energies, 5 runs (14 atoms, 3×3×3 k-mesh): from 6 s (bands at 61 k-points) to 18 s (bands at 320 k-points) on 16 vCPUs (AMD EPYC), summing to 51 s.", "BoltzTraP2, band interpolation and Boltzmann transport (14 atoms, 4 bands, 219 irreducible k-points): 6 s on 4 vCPUs (AMD EPYC).", "Together these used 15 vCPU-minutes."]}}